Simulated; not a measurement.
{"formula": "MnPd4Al5", "space_group": "P4/mmm", "property": "electric field gradients and quadrupole couplings", "method": {"name": "r²SCAN", "program": "our DFT code", "known_error": "In our tests on 74 crystals, none a known magnet or with a U, 83 quadrupole couplings lay typically 10% from the measured ones, but small ones can be far off, and in four salts with nearly degenerate d orbitals Fe's Mössbauer splittings were mostly 1.6 to 3 times too large."}, "notes": ["The gradients are for atoms at rest. Vzz is the tensor's principal value of largest size. A coupling is the size of eQVzz/h, for the isotope's tabulated quadrupole moment Q (Stone, IAEA, INDC(NDS)-0833, 2021). A site's number counts its element's sites in the structure's order.", "The gradients are those of the magnetic state, whose order, uneven filling of the orbitals or slight distortion can give a site a gradient or an asymmetry that the structure's symmetry forbids. Where it makes a site's atoms differ, the largest is given. An NQR line leaves out the hyperfine field of that order, which would split it.", "The remaining notes are on the crystal's structure and ground state.", "r²SCAN can give a metal moments that are too large, or that the real one lacks, and can choose the wrong order."], "caution": "Some of these results are doubtful; see the notes after them.", "structure": {"cell": {"a": 3.005, "c": 15.719}, "sites": [["Mn", "1a", 0, 0, 0], ["Pd", "2g", 0, 0, 0.2024], ["Pd", "2g", 0, 0, 0.4001], ["Al", "1d", 0.5, 0.5, 0.5], ["Al", "2h", 0.5, 0.5, 0.1023], ["Al", "2h", 0.5, 0.5, 0.3017]], "relaxed_in": "r²SCAN", "starting_structure": "a calculated one from the Alexandria database"}, "values": {"sites": {"Mn": {"Vzz_1e21_V_per_m2": 2.42, "asymmetry": 0.0, "isotope": "55Mn", "quadrupole_coupling_size_MHz": 19.3, "highest_NQR_line_MHz": 5.78}, "Pd1": {"Vzz_1e21_V_per_m2": 0.99, "asymmetry": 0.0, "isotope": "105Pd", "quadrupole_coupling_size_MHz": 15.8, "highest_NQR_line_MHz": 4.73}, "Pd2": {"Vzz_1e21_V_per_m2": 1.61, "asymmetry": 0.0, "isotope": "105Pd", "quadrupole_coupling_size_MHz": 25.8, "highest_NQR_line_MHz": 7.73}, "Al1": {"Vzz_1e21_V_per_m2": -0.12, "asymmetry": 0.0, "Vzz_axis": "along c", "isotope": "27Al", "quadrupole_coupling_size_MHz": 0.421, "highest_NQR_line_MHz": 0.126}, "Al2": {"Vzz_1e21_V_per_m2": -0.06, "asymmetry": 0.0, "Vzz_axis": "along c", "isotope": "27Al", "quadrupole_coupling_size_MHz": 0.216, "highest_NQR_line_MHz": 0.065}, "Al3": {"Vzz_1e21_V_per_m2": 0.09, "asymmetry": 0.0, "Vzz_axis": "along c", "isotope": "27Al", "quadrupole_coupling_size_MHz": 0.302, "highest_NQR_line_MHz": 0.091}}}, "ground_state": {"method": "r²SCAN", "program": "our DFT code", "energy_above_hull_meV_per_atom": 40, "magnetic_order": "antiferromagnetic", "kind_of_order_is_decided_in_this_method": false}, "notes_on_the_results": {"notes": ["At Al1, a coarser mesh of k-points changes the gradient by 9%.", "At Al2, a coarser mesh of k-points changes the gradient by 13%.", "By Löwdin's projections, Al1's p orbital along the axis of Vzz holds 0.77 electrons, and the two across it 0.76 each on average; Al2's p orbital along the axis of Vzz holds 0.82 electrons, and the two across it 0.81 each on average; Al3's p orbital along the axis of Vzz holds 0.76 electrons, and the two across it 0.76 each on average. These counts move charge from anions to cations, so they compare only between sites with like neighbours, and to about 0.03 electron. In our tests an imbalance of under 0.2 electron followed the gradient poorly.", "The gradient at Pd1 and Pd2 is what is left of large parts that cancel. In our repeats of gradients over 0.3 × 10²¹ V/m² that passed our other checks, our DFT code's and VASP's sizes differed by over a quarter at 3 of 36 sites of Pd and 12 of 55 of Pt.", "At Mn, Pd1 and Pd2, a coarser mesh of k-points may change the gradient by up to a quarter, or by 0.04 × 10²¹ V/m² where it is small.", "The remaining notes are on the crystal's structure and ground state.", "The magnetic order is undecided, since the lowest states are too close to rank with confidence."]}, "run_times": {"this_property": ["Our DFT code, r²SCAN single point with electric field gradients, 2 runs (20 atoms, spin-polarised): 24 s (324 k-points) and 38 s (648 k-points) on 16 vCPUs (AMD EPYC).", "Our DFT code, r²SCAN single point (20 atoms, 338 k-points, spin-polarised): 36 s on 16 vCPUs (AMD EPYC).", "Together these used 26 vCPU-minutes."]}}